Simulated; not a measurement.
{"formula": "NbMn2", "space_group": "P6_3/mmc", "property": "surface energy and work function", "of": {"face": "(1 0 -1 1)", "terminations": ["2 Mn, with Mn at 0.32 Å beneath it as cut", "Nb, with NbMn at 0.71 Å beneath it as cut"]}, "method": {"name": "r²SCAN on a slab", "program": "dft", "known_error": "In our r²SCAN tests on four faces of Fe and Ni, work functions were 0.25 to 1.0 eV too low, and Fe's mean surface energy matched measurement; other magnets' are untested."}, "notes": ["The slab was started in the crystal's magnetic order, and no other was tried at the face.", "The surface stress is rough: in our test on one face of a metal, it went from 0.8 to 1.9 N/m with the mesh and the thickness.", "The moments are sizes, for each element's outermost atoms, however deep those lie. Each is within a sphere whose radius is about 0.4 of its atom's shortest bond, so a change in that bond at the face changes the value by that alone.", "The slab's two sides differ, so its energy and stress are their means, and any pair of numbers is in the order of the terminations.", "The slab is bare and stoichiometric. A learned potential (PET-OMat) chose its cut and starting positions, from which r²SCAN relaxed it, with its middle held. A reconstruction may have been missed, and no other thickness was tried.", "The remaining notes are on the crystal's structure and ground state.", "A non-collinear magnetic order, of which none was calculated, may be lower.", "r²SCAN can give a metal moments that are too large, or that the real one lacks, and can choose the wrong order."], "caution": "The crystal's structure or ground state is in some doubt; see the notes after the results.", "structure": {"cell": {"a": 5.028, "c": 8.046}, "sites": [["Nb", "4f", "1/3", "2/3", 0.069], ["Mn", "2a", 0, 0, 0], ["Mn", "6h", 0.8282, 0.6564, 0.25]], "relaxed_in": "r²SCAN", "starting_structure": "a calculated one from the Materials Project", "slab": {"atoms": 72, "thickness_A": 11.5, "surface_cell": {"a": 9.52, "b": 9.99, "gamma": 74.2}}}, "values": {"mean_surface_energy_J_per_m2": 2.39, "work_function_eV": [4.37, 4.08], "mean_tensile_surface_stress_averaged_over_directions_N_per_m": 0.7, "outer_atoms_move_out_from_slab_middle_A": [{"Mn": 0.08}, {"Nb": -0.42}], "moment_within_spheres_of_topmost_atoms_μB": [{"Mn": 3.68}, {"Mn": 3.77}], "their_moment_within_spheres_in_the_crystal_μB": [{"Mn": 2.97}, {"Mn": 2.98}]}, "ground_state": {"method": "r²SCAN", "program": "dft", "energy_above_hull_meV_per_atom": 0, "magnetic_order": "antiferromagnetic"}, "notes_on_the_results": {"notes": ["The cut breaks 41.5 Nb–Mn (2.87 to 3.00 Å), 15.3 Mn–Mn (2.40 to 2.60 Å) and 6.6 Nb–Nb (2.92 to 3.20 Å) bonds per nm², for the two new faces together.", "Another cut of this face gives 2.41 J/m², as the mean of its two sides.", "Another cut of this face gives 2.43 J/m².", "The remaining notes are on the crystal's structure and ground state.", "In its magnetic order, a distortion strains the crystal by up to 1.3% and shifts atoms by up to 0.08 Å, which is averaged out in the structure that is given."]}, "run_times": {"this_property": ["The learned potential PET-OMat, first guess at the structure, which DFT may not use (24 atoms): 10 s on 4 vCPUs (AMD EPYC).", "The learned potential PET-OMat, screening and relaxations of candidate slabs, 3 runs (at most 96 atoms): from 83 s (1 face) to 4.7 min (7 faces) on 16 vCPUs (AMD EPYC), summing to 7.9 min.", "r²SCAN relaxation in a fixed cell, 6 runs (spin-polarised, cell with vacuum): from 4.1 min (48 atoms, 40 k-points, 6 steps) to 14 min (72 atoms, 16 k-points, 8 steps) on 16 vCPUs (AMD EPYC), summing to 50 min.", "r²SCAN single point, 9 runs (spin-polarised): from 55 s (24 atoms, 693 k-points) to 11 min (72 atoms, 36 k-points, cell with vacuum) on 16 vCPUs (AMD EPYC), summing to 53 min.", "Together these used 30 vCPU-hours.", "These runs were for 6 cuts of its faces together."]}}